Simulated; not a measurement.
{"material": "hydrogenated amorphous silicon, with 10% H", "defect": "electrons trapped by the film itself", "method": "These results are calculated by density functional theory, in the hybrid HSE06 unless a key names another functional. The film is modelled by 6 periodic cells, with no surface, which were chosen from 20 for a low energy, a wide gap and few dangling bonds. First learned NEP potentials quenched them from the melt at about 20 K/ps and a chosen density, with springs against gas molecules, and the learned PET-MAD-S 1.6 annealed those. r²SCAN then aged each by keeping whichever of over 100 local disturbances lowered it, and r²SCAN+rVV10 relaxed it to zero stress. Plain r²SCAN then relaxed its atoms once more. Each site is one cell, with the deepest trap that was found in it at each charge. A plane-wave PAW code relaxed each charge at fixed volume and spin, first in r²SCAN (500 eV) from distorted starts and from the neighbouring charges' structures, and then in HSE06 (450 eV) from the best of those, at Γ. Spin–orbit coupling and zero-point motion are left out. Charged cells have Kumagai and Oba's correction, and vertical levels that of Gake et al., both in our own code, with the film's dielectric constants from perturbation theory in r²SCAN, at Γ in one to three of its cells.", "known_error": "The cell's size and the search weren't tested for this film. In oxides and nitrides each moved a site's level in HSE06 by about 0.2 eV. Three of its six cells have a three-fold Si of their own, and HSE06 gaps about 0.35 eV narrower. A state with no unpaired electron may hold its pair away from any added defect.", "check_against_measurements": "Only one quantity was checked in this film. In HSE06, the U of the dangling bond that an H vacancy leaves was 0.15 eV, with a standard deviation of 0.24 over four sites, against about 0.3 from spin resonance.", "definitions": "A level is the Fermi level at which two relaxed charges are equal in energy, whatever barrier lies between them. A vertical level keeps the atoms of its first charge, and has no attraction between electron and hole. Each method's edges are its own highest filled and lowest empty levels of the same cell with nothing added. They can be tail states, and they and the film's own traps can lie on the miscoordinated atoms that a fast quench leaves. U is the level at which a charge gains an electron less that at which it loses one. A carrier counts as spread if under about half of it lies in a sphere of 15 atoms' volume. So small a cell can't hold a shallow, hydrogen-like state. A state with no unpaired electron is spin-restricted. Each method has its own state of each charge, which is the lowest that it found, except that one with a spread carrier has to be 0.7 eV lower to count. Charges that weren't tried can be lower, as the film itself can trap further carriers. A bond is any contact within 0.45 Å of the covalent radii's sum that no third atom bridges at over 80°. An atom's spin or share is that in its Voronoi cell.", "charges_tried": ["0", "−1"], "charges_left_out_as_too_large_for_the_cell": ["−2"], "site": "6 of 6", "the_host_cells_atoms_by_number_of_bonds_in_r2scan": {"H": {"1": 12}, "Si": {"3": 1, "4": 106, "5": 1}}, "structure_before_relaxing_made_from_the_r2scan_host": {"lattice_angstrom": [[13.174, 0.155, 0.057], [0.155, 13.346, 0.019], [0.055, 0.02, 13.402]], "positions_angstrom": {"H1": [8.73, 8.88, 10.59], "H2": [8.87, 8.3, 12.71], "H3": [8.32, 7.28, 2.36], "H4": [7.43, 6.18, 13.3], "H5": [7.89, 8.59, 5.2], "H6": [0.98, 7.76, 1.37], "H7": [7.58, 9.96, 12.25], "H8": [3.01, 10.87, 12.36], "H9": [6.79, 5.69, 2.52], "H10": [5.82, 7.02, 4.02], "H11": [2.49, 8.46, 10.81], "H12": [2.78, 8.41, 13.2], "Si13": [1.88, 12.09, 1.25], "Si14": [10.55, 8.74, 6.7], "Si15": [13.14, 8.97, 1.74], "Si16": [7.69, 12.58, 4.71], "Si17": [10.42, 6.72, 9.71], "Si18": [1.54, 11.59, 7.45], "Si19": [0.99, 12.81, 3.34], "Si20": [7.67, 11.09, 8.77], "Si21": [6.32, 5.32, 6.78], "Si22": [9.01, 3.69, 9.02], "Si23": [6.69, 1.32, 7.32], "Si24": [13.17, 11.46, 11.58], "Si25": [10.06, 4.46, 5.53], "Si26": [3.15, 5.51, 7.94], "Si27": [11.24, 10.53, 8.08], "Si28": [7.65, 0.56, 11.1], "Si29": [2.85, 9.49, 3.86], "Si30": [5.3, 3.14, 10.08], "Si31": [10.68, 4.52, 12.84], "Si32": [7.09, 2.95, 4.15], "Si33": [2.26, 7.64, 12.03], "Si34": [6.87, 4.23, 2.22], "Si35": [10.9, 12.19, 3.41], "Si36": [2.24, 4.61, 9.88], "Si37": [1.93, 2.17, 6.88], "Si38": [13.14, 2.56, 1.49], "Si39": [4.27, 9.52, 8.78], "Si40": [5.83, 10.72, 7.46], "Si41": [11.52, 8.32, 11.04], "Si42": [4.49, 3.59, 2.11], "Si43": [10.53, 0.31, 7.57], "Si44": [9.77, 1.71, 1.45], "Si45": [4.92, 6.3, 4.97], "Si46": [9.73, 11.33, 13.2], "Si47": [5.14, 13.08, 7.1], "Si48": [2.95, 7.93, 7.69], "Si49": [0.96, 9.14, 7.93], "Si50": [4.59, 12.89, 9.36], "Si51": [9.67, 7.37, 2.99], "Si52": [5.85, 11.39, 5.35], "Si53": [5.68, 8.69, 10.43], "Si54": [9.24, 8.98, 4.67], "Si55": [0.37, 3.09, 5.34], "Si56": [12.61, 4.79, 2.22], "Si57": [11.0, 2.46, 8.43], "Si58": [12.72, 3.58, 11.79], "Si59": [3.47, 4.63, 4.01], "Si60": [8.59, 5.34, 7.17], "Si61": [10.63, 1.2, 3.54], "Si62": [3.6, 1.51, 10.2], "Si63": [0.85, 7.13, 5.0], "Si64": [10.15, 9.06, 12.82], "Si65": [4.02, 11.46, 3.97], "Si66": [12.7, 9.91, 9.81], "Si67": [12.63, 1.98, 10.1], "Si68": [1.59, 2.62, 13.06], "Si69": [13.69, 9.41, 3.95], "Si70": [6.18, 10.37, 12.0], "Si71": [12.03, 13.56, 11.52], "Si72": [11.06, 8.08, 1.29], "Si73": [5.76, 3.46, 12.36], "Si74": [3.56, 3.71, 6.2], "Si75": [3.62, 3.96, 13.35], "Si76": [7.17, 5.39, 12.06], "Si77": [13.22, 7.11, 12.03], "Si78": [7.28, 2.12, 9.4], "Si79": [12.94, 1.68, 3.65], "Si80": [2.9, 11.36, 9.37], "Si81": [4.36, 1.19, 2.47], "Si82": [9.23, 3.97, 1.45], "Si83": [6.54, 0.88, 3.3], "Si84": [5.48, 6.43, 10.84], "Si85": [0.14, 5.27, 10.39], "Si86": [12.21, 5.84, 8.41], "Si87": [6.47, 12.11, 10.48], "Si88": [1.67, 2.36, 9.22], "Si89": [8.88, 11.04, 3.46], "Si90": [5.52, 11.24, 0.67], "Si91": [13.3, 10.91, 0.49], "Si92": [3.43, 5.64, 11.72], "Si93": [5.86, 3.16, 6.13], "Si94": [11.67, 1.0, 0.33], "Si95": [8.63, 0.59, 6.25], "Si96": [9.07, 7.48, 8.01], "Si97": [5.25, 5.21, 8.87], "Si98": [11.99, 6.16, 0.4], "Si99": [2.23, 11.85, 11.53], "Si100": [10.42, 5.12, 3.25], "Si101": [2.76, 0.04, 6.35], "Si102": [3.05, 13.51, 4.07], "Si103": [9.77, 12.04, 9.02], "Si104": [1.05, 4.98, 3.95], "Si105": [7.88, 11.57, 1.32], "Si106": [12.46, 12.14, 6.9], "Si107": [-0.39, 11.35, 4.59], "Si108": [11.88, 4.01, 6.9], "Si109": [9.2, 2.4, 4.94], "Si110": [4.51, 0.14, 0.34], "Si111": [2.75, 0.63, 12.3], "Si112": [7.8, 8.87, 9.42], "Si113": [9.29, 5.05, 10.97], "Si114": [9.83, 12.73, 11.27], "Si115": [3.63, 10.54, 1.87], "Si116": [6.5, 1.32, 12.99], "Si117": [11.47, 12.14, 1.14], "Si118": [7.77, 0.58, 1.36], "Si119": [3.15, 7.77, 5.4], "Si120": [12.69, 7.69, 6.96]}}, "gap_in_hse06_ev": 1.22, "gap_in_r2scan_ev": 0.88, "levels": [{"charges": "0/−1", "above_valence_edge_in_hse06_ev": 0.81, "below_conduction_edge_in_hse06_ev": 0.42, "above_valence_edge_in_r2scan_ev": 0.57}], "states_in_hse06": [{"charge": "0", "unpaired_electrons": 0, "lowest_of_the_charges_tried_at_fermi_levels": "below 0.81 eV", "unpaired_electrons_tried_in_either_method": [0], "starts": {"HSE06": 1, "r²SCAN": 4}, "largest_force_ev_per_angstrom": 0.021}, {"charge": "−1", "unpaired_electrons": 1, "carriers": "bound", "lowest_of_the_charges_tried_at_fermi_levels": "above 0.81 eV", "correction_included_in_hse06_ev": 0.11, "atoms_with_most_spin": [{"atom": "Si40", "spin": 0.5, "bonds": "Si at 2.27, Si at 2.34, Si at 2.35 Å"}], "other_minima": [{"uncorrected_energy_over_this_in_hse06_ev": 0.35, "unpaired_electrons": 1}, {"uncorrected_energy_over_this_in_hse06_ev": 0.39, "unpaired_electrons": 1}], "unpaired_electrons_tried_in_either_method": [1], "starts": {"HSE06": 6, "r²SCAN": 11}, "largest_force_ev_per_angstrom": 0.016, "relaxed_positions_of_atoms_that_moved_over_0.15_angstrom": {"H1": [8.76, 8.78, 10.71], "Si40": [6.13, 10.01, 7.26], "Si52": [5.77, 11.51, 5.6]}}], "converged_relaxations_on_16_vcpus": {"HSE06": {"count": 7, "median_seconds": 140, "longest_seconds": 211}, "r²SCAN": {"count": 15, "median_seconds": 38, "longest_seconds": 62}}}